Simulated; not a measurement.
{"formula": "MgZn3Se4", "space_group": "P-43m", "property": "relaxed structure and formation energy", "method": {"name": "r²SCAN", "program": "dft", "known_error": "On compounds other than oxides and halides in our tests, it missed measured formation enthalpies by 0.06 eV per atom and volumes by 1.6% on average. Its competing phases and elements may have used one too. Put on one zero, their energies agreed within 0.13 meV per atom in nine of ten, but about one magnetic run in fifty ended in another state."}, "notes": ["A learned potential took the relaxation's first steps, and DFT finished it. No distortion of lower symmetry was looked for, except any that an order of spins or orbitals brings, so the crystal may be unstable against one.", "The hull is built from a list of measured and predicted phases of these elements, in the same method. Most of those were relaxed by a learned potential and then loosely by DFT, which in a few left the potential's cell as it was.", "The formation energy is relative to hcp Mg, hcp Zn and trigonal Se.", "The gap in r²SCAN is typically 20 to 30% too narrow, by our tests."], "structure": {"cell": {"a": 5.738}, "sites": [["Mg", "1a", 0, 0, 0], ["Zn", "3c", 0, 0.5, 0.5], ["Se", "4e", 0.2562, 0.2562, 0.2562]], "relaxed_in": "r²SCAN", "before_relaxation": {"source": "an ordered model of a disordered alloy, made by putting other elements into a structure from the Materials Project or the Crystallography Open Database and relaxing it with the learned potential PET-OMat", "space_group": "P-43m", "cell": {"a": 5.808}, "sites": [["Mg", "1a", 0, 0, 0], ["Zn", "3c", 0, 0.5, 0.5], ["Se", "4e", 0.2561, 0.2561, 0.2561]]}}, "values": {"formation_energy_eV_per_atom": -0.992, "energy_above_hull_meV_per_atom": 14, "cohesive_energy_eV_per_atom": 3.02, "band_gap_eV": 2.13, "gap_is_direct": true, "least_direct_gap_eV": 2.13, "density_g_per_cm3": 4.71, "volume_Å3_per_atom": 23.61, "magnetic_order": "none", "dimensions_of_bonding": 3, "is_polar": false, "nearest_neighbours_Å": {"Zn–Se": 2.46, "Mg–Se": 2.55}, "neighbours": {"Mg": "4 Se at 2.55 Å [MgSe₄ tetrahedron]", "Zn": "4 Se at 2.46 Å [ZnSe₄ tetrahedron]", "Se": "3 Zn at 2.46 Å and 1 Mg at 2.55 Å"}, "lowest_mixture_of_other_formulas": [{"formula": "ZnSe", "space_group": "F-43m", "share_of_atoms": 0.75, "formation_energy_eV_per_atom": -0.851, "structure_is_from": "the Materials Project"}, {"formula": "MgSe", "space_group": "P6_3mc", "share_of_atoms": 0.25, "formation_energy_eV_per_atom": -1.473, "structure_is_from": "the Materials Project"}], "energy_above_that_mixture_meV_per_atom": 14}, "notes_on_the_results": {"notes": ["Through its 4 Se, Mg shares corners with 12 Zn. Through its 4 Se, Zn shares corners with 4 Mg and 8 Zn (Zn–Se–Zn 111°).", "The MgSe in the mixture lies 11 meV per atom below a measured form, which is in space group Fm-3m (COD 9008673).", "Another structure of this formula, one from Alexandria in space group I-42m, lies 2 meV per atom below the crystal, which counts as a tie, and has nearly the same volume.", "No moments survive from a start with parallel spins.", "The band gap is direct, at Γ."]}, "run_times": {"relaxation_and_ground_state": ["The learned potential PET-MAD, first guess at the structure, which DFT may not use (8 atoms): 12 s on 4 vCPUs (Intel Xeon).", "r²SCAN single point, 2 runs (8 atoms): 8 s (256 k-points) and 18 s (54 k-points, spin-polarised) on 4 vCPUs (Intel Xeon).", "r²SCAN relaxation (8 atoms, 54 k-points, 4 steps): 10 s on 4 vCPUs (Intel Xeon 6975P-C).", "r²SCAN single point with band energies, 2 runs (8 atoms, 54 k-points): 7 s (bands at 36 k-points) and 8 s (bands at 3 k-points) on 4 vCPUs.", "Together these used 4.2 vCPU-minutes."]}}